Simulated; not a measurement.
{"formula": "TiNbAs", "space_group": "Pnma", "property": "Bader charges", "method": {"name": "r²SCAN, with Bader's analysis of the density", "program": "our DFT code", "known_error": "In our tests on over 100 crystals, our DFT code's and VASP's mean charges of an element differed by 0.01 e in the median, and by about 0.3 e at most, in perchlorates, where our DFT code's match a calculation with all the electrons."}, "notes": ["A Bader charge is not an oxidation state: in a salt it's usually smaller, and in an alloy it also counts how the atoms share the space.", "Our own script averages the atoms' charges, and gives any maximum of the density on a bond between two like atoms of a non-metal or metalloid to those atoms.", "Electrons between the atoms, as in an electride, count as an atom's unless the density has a maximum there."], "values": {"mean_charges_e": {"Ti": 1.2, "Nb": 0.41, "As": -1.61}, "mean_basin_volumes_Å3": {"Ti": 11.7, "Nb": 16.9, "As": 21.4}}, "structure": {"cell": {"a": 6.764, "b": 3.517, "c": 8.413}, "sites": [["Ti", "4c", 0.0476, 0.25, 0.1685], ["Nb", "4c", 0.139, 0.25, 0.5616], ["As", "4c", 0.2443, 0.25, 0.8579]], "relaxed_in": "r²SCAN", "starting_structure": "a calculated one from the Open Quantum Materials Database"}, "ground_state": {"method": "r²SCAN", "program": "our DFT code", "energy_above_hull_meV_per_atom": 0, "magnetic_order": "none"}, "run_times": {"this_property": ["Our DFT code, r²SCAN single point with Bader charges (12 atoms, 420 k-points): 58 s on 4 vCPUs (AMD EPYC)."]}}